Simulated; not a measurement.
{"material": "amorphous La₅₄Al₄₆ oxide", "family": "amorphous high-κ oxides", "design": {"base": "La", "second": "Al", "second_percent": 46, "third": null, "third_percent": 0, "fourth": null, "fourth_percent": 0, "nitrogen": 0}, "nominal_atomic_percent": {"Al": 18.4, "La": 21.6, "O": 60.0}, "method": "The learned potential PET-MAD-S 1.6 cooled 6 melts of about 100 atoms (starting temperature 3500 to 3700 K) at 77 to 82 K/ps, with its pressure corrected to DFT's, to 45% of their starting temperature, and then to 300 K in a few ps. r²SCAN+rVV10 then relaxed each glass's atoms and volume at 0 K. Springs kept the hot anions from pairing. So fast a quench leaves more disorder than a real glass has, and the composition may really crystallise or unmix. VASP then calculated the cells in r²SCAN+rVV10 at one k-point, without spin. A cell counts as relaxed if no force is over 0.15 eV/Å. A learned potential proposes how the ions follow a strain or a field, and directions in which it slides are pinned. That can leave one cell's modulus a fifth too high. The moduli are Voigt's averages, an upper bound. Neighbours are counted within 1.32 times the cation's usual distance to its three nearest anions, and their means are over the cations. The mean bond length averages each kind of bond's median. The formation energy is from the elements' crystals and molecules, whose runs had their own cutoff and k-meshes, with no correction. The electrons' responses are plain r²SCAN's. The spectrum is of independent electrons on a finer mesh, with the empty bands raised by HSE06's shift. Tauc's line is fitted where α is 30,000 to 200,000 per cm, and no gap is given where it ends well below the cells' lowest transitions. The index is at 633 nm, from ε∞ in a finite field, with that spectrum's dispersion.", "check_against_measurements": {"summary": "Against measurements on dense films and bulk glasses of oxides and oxynitrides, this method's mean error, and its root-mean-square error in a change, were: density 1% low and 5% (45 cases); Young's modulus 18% low and 21% (29 cases); index 1% high and 3% (34 cases); dielectric constant κ 3% low and 37% (76 cases); Tauc gap 13% low and 23% (31 cases, and 1 with no value). Over amorphous materials of all sorts, they were 1% high and 2% for 50 bond lengths, and 1% high and 13% for 53 coordination numbers. No formation energy or thermal conductivity was compared.", "properties": {"density": {"bar": "met", "least_change_taken_as_resolved": "12%"}, "Young's modulus": {"bar": "missed, with an error in a change of 21% (23% among films), against a bar of 11% and 64% for predicting no change", "least_change_taken_as_resolved": "26%"}, "refractive index": {"bar": "missed, with an error in a change of 4.1% among films, against a bar of 3.5% and 19% for predicting no change", "least_change_taken_as_resolved": "7%"}, "dielectric constant κ": {"bar": "missed, with an error in a change of 37% (45% among films), against a bar of 15% and 90% for predicting no change", "least_change_taken_as_resolved": "57%"}, "Tauc gap": {"bar": "missed, with an error in a change of 23%, against a bar of 9% and 39% for predicting no change", "least_change_taken_as_resolved": "26%"}, "mean bond length": {"bar": "missed, with an error in a change of 2.7% among films, against a bar of 2% and 22% for predicting no change", "least_change_taken_as_resolved": "4%"}, "mean coordination number": {"bar": "missed, with an error in a change of 13% (15% among films), against a bar of 10% and 69% for predicting no change", "least_change_taken_as_resolved": "17%"}}}, "known_limit": "In the comparison with measurements, five of nine films with much La or Zr had a calculated κ of 1.6 to 1.8 times the measured one, though two of LaLuO₃ had a third too little. So a rise in κ that comes from adding either may not be real.", "density_g_per_cm3": {"mean": 5.093, "standard_error": 0.045, "cells": 6}, "youngs_modulus_gpa": {"mean": 91.617, "standard_error": 1.985, "cells": 6}, "refractive_index": {"mean": 1.897, "standard_error": 0.005, "cells": 4}, "static_dielectric_constant": {"mean": 17.984, "standard_error": 1.116, "cells": 4}, "tauc_gap_ev": {"mean": 5.616, "standard_error": 0.079, "cells": 4}, "mean_coordination": {"mean": 5.608, "standard_error": 0.057, "cells": 6}, "mean_bond_length_angstrom": {"mean": 2.249, "standard_error": 0.005, "cells": 6}, "formation_energy_ev_per_atom": {"mean": -3.516, "standard_error": 0.005, "cells": 6}, "reuss_lower_bound_on_youngs_modulus_gpa": 83.08, "neighbours": {"Al": {"O": {"number": 4.1, "median_distance_angstrom": 1.769}}, "La": {"O": {"number": 6.885, "median_distance_angstrom": 2.492}}, "O": {"Al": {"number": 1.253, "median_distance_angstrom": 1.769}, "La": {"number": 2.486, "median_distance_angstrom": 2.492}}}, "spectrum": {"note": "Near and below the gap it includes the defect states that so fast a quench leaves.", "photon_energy_ev": [4.6, 5.1, 5.6, 6.1, 6.6, 7.1, 7.6, 8.1, 8.6], "epsilon_2": [0.0, 0.003, 0.045, 0.296, 1.058, 2.368, 3.297, 3.508, 3.68]}, "notes_on_the_results": {"remarks": ["HSE06's highest filled and lowest empty levels at Γ, which may be a defect's, lie 4.87, 5.31, 5.15, 5.36 eV apart in the cells. It puts the six levels on each side of the gap 1.19 eV further apart, on average, than r²SCAN does.", "Tauc's line is fitted to the cells' mean r²SCAN spectrum of independent electrons, raised by that much, where α is 30,000 to 200,000 cm⁻¹. α first reaches 10,000 cm⁻¹ at 5.70 eV and 100,000 cm⁻¹ at 6.45 eV.", "The cells' own indices are 1.903, 1.908, 1.886, 1.891, and those cells' mean density is 5.028 g/cm³."]}, "run_times": ["melt and quench on the learned potential PET-MAD-S 1.6 (with VASP's single points, to correct its pressure), 6 runs (100 atoms): 6,415 to 7,854 s each on 4 vCPUs (AMD EPYC, Intel Xeon).", "r²SCAN+rVV10 relaxation in VASP, 6 runs (100 atoms): 487 to 1,734 s each on 16 vCPUs (AMD EPYC).", "r²SCAN response to a field in VASP, 4 runs (100 atoms): 1,866 to 3,140 s each on 16 vCPUs (AMD EPYC, Intel Xeon).", "r²SCAN+rVV10 force constants in VASP, 4 runs (100 atoms): 800 to 1,309 s each on 16 vCPUs (AMD EPYC).", "r²SCAN+rVV10 elastic constants in VASP, 6 runs (100 atoms): 1,202 to 2,981 s each on 16 vCPUs (AMD EPYC).", "HSE06 levels in VASP, 4 runs (100 atoms): 283 to 625 s each on 16 vCPUs (AMD EPYC, Intel Xeon).", "r²SCAN optical spectrum in VASP, 4 runs (100 atoms): 892 to 1,790 s each on 16 vCPUs (AMD EPYC)."]}